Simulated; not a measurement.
{"title": "the first reaction of Cl₂ near the Ge–Ge back bond of (*Ge)₂GeCl₂, on Ge(100)-(2×1), with one Cl on each dimer atom (after 1 Cl₂)", "sort": "an etchant's first reaction at a bond", "process": "chemical etching, by neutral molecules or atoms in a vacuum, with no ions, light or solvent", "equation": "the surface + Cl₂(g) → Cl (on its neighbour Ge41) + Cl (on the site's own Ge49), with the surface's Ge41–Ge49 (the named bond) parted", "notation": "A star marks an atom that is bound to the rest of the solid, a dot a dangling bond, and (g) one molecule or atom in the gas.", "surface": "Ge(100)-(2×1), with one Cl on each dimer atom. The surface had already been through (*Ge)₂(*GeCl)GeCl + Cl₂(g) → (*Ge)₂GeCl₂ + *GeCl₂. Each earlier step gave the lowest such product that a search found, whatever its barrier.", "molecules": ["Cl₂, chlorine"], "method": {"slab": "The slab was cut from the bulk crystal, with 7 atomic layers and an H-capped back. The lowest 2 layers and their H are held. For this record DFT relaxed all but the 32 held atoms of the slab's 82 (Ge₅₆H₁₆Cl₁₀), in a periodic cell of 11.31 by 11.31 Å at 90° (1.28 nm²) that is 27.5 Å high.", "dft": "Plane-wave PAW DFT, with a cutoff of 510 eV (around which the plane waves fade out), a 2×2 mesh of k-points shifted from Γ by 0.5 and 0.5 of a step, Gaussian smearing of 0.01 eV and a dipole correction. Each gas is one molecule in a box, at the same cutoff. Structures were converged on r²SCAN+rVV10's own forces, to 0.03 eV/Å unless a doubt says otherwise, by our optimiser, in which a learned potential only chooses the next point. Each energy is then a single point with a search for lower electronic states, magnetic ones included. The values in HSE06-D3(BJ), rev-vdW-DF2 and RPBE are such single points on r²SCAN+rVV10's structures, and not those methods' own minima or saddles. RPBE has no dispersion term, so can put a state that dispersion binds, as it does a large adsorbed molecule, far too high.", "search": "Paths were searched with the potential PET-MAD (PET-MAD-S 1.6, learned from r²SCAN without spin), with D3(BJ) added. From 5 choices of reacting atoms it relaxed 112 poses with the bonds half made, tried to climb from 17 of them to saddles, and drove the bonds from 10 other starts, and found 6 paths, repeats included. The choices were of these sorts: end on; side on. 2 of the lowest paths were then tried in DFT. The record gives one that runs downhill from the gas if there is one, and otherwise the lowest, preferring those without side reactions. Each saddle has a negative curvature in DFT, and was followed down on both sides. A lower path, or another reaction altogether, may exist. Any barrier between the gas and the path's start wasn't searched for in DFT. Beside those counts, a second search from 40 new starts, with another learned potential, offered DFT no further path. Paths that begin after some other reaction were refused. That was so for 2 of the first search's tries, so another reaction may come first.", "clusters": "A value “on a cluster” is the slab's in HSE06-D3(BJ), plus the named method's less HSE06-D3(BJ)'s on H12Cl4Ge6, which is cut from each structure around the reacting atoms, with H on its 12 cut bonds. A gas is its own cluster. Those runs are the DFT code's, all-electron and scalar-relativistic, with the functionals in x2c-TZVPPall with added diffuse functions, and with no counterpoise correction. Whatever the cluster leaves out, such as most of a molecule's binding by dispersion, stays the hybrid's. As a test of the cut, the change from r²SCAN+rVV10 to HSE06-D3(BJ) in the barrier differs by 0.01 eV between cluster and slab, or 2% of that value.", "zero_point_terms": "They are harmonic, from the vibrations of 8 atoms at and around the reacting bonds, with all the others held.", "warnings": "The optimiser's points go through the program's interface for dynamics, which can warn of a trajectory's energy whenever the search jumps to an unrelated structure. A real change of electronic state at a given structure shows against its single point, and is then listed as a doubt."}, "known_errors": ["Where 17 saddles from the same search were set against experiments, mostly for small molecules on silicon and metals, r²SCAN+rVV10's energy from the gas was off by 0.38 eV on average (70% of their mean size), and too low in 16. Against seven measured activation energies of eliminations from silanes, halodisilanes and germanes in the gas, r²SCAN+rVV10 with zero-point terms was off by 0.18 eV on average (8%), and missed our mark on the changes between like reactions (0.28 eV off, or about 100% of their mean size). On those molecules ωB97M-V (7%) and CCSD(T) (5%) met our marks. The highest step of one atom's removal didn't predict the measured activation energies of eight whole etches of Si and SiO₂, and missed our mark. Three of those, all by halogens or their atoms, had a stage for which no path to a stable product was found, and the other five were off by 0.8 eV on average (about 80%).", "In a random 44 steps with a whole barrier, a harder search from another seed moved that by a mean 0.04 eV (3%), and lowered no highest saddle by over 0.05 eV, but in two it found only a barrier 0.3 or 0.5 eV (5 or 48%) higher. Of eight with a partial or stray path, it lowered one by 1.05 eV (75% of those barriers' mean). Of 11 with no barrier, it gave a saddle in one. ", "Energies are electronic ones, extrapolated to no smearing, with no zero-point, thermal or entropy terms and no spin–orbit coupling. They hold for this slab and coverage, and the slab's size wasn't varied for this case.", "A surface that earlier steps prepared may not be in its lowest form. ", "Only this bond was searched, so the etchant may react more easily at another. "], "doubts": ["Some of these results are doubtful; see the notes after them."], "reacting_bonds": {"mechanism_searched": "A search for the cleavage of just this bond found no path from the whole etchant and surface. So this one asked only for one Cl–Cl bond's parting beside it, and the equation tells what followed. A further try then did find a path for that cleavage, which has a record of its own.", "how_the_search_began": "end on", "bonds_to_break": ["Cl83–Cl84"], "pairs_that_the_search_drew_together": ["Ge41–Cl83"]}, "outcome": "One saddle was found on the path.", "values": [{"quantity": "barrier", "definition": "The energy of the saddle less that of the path's start.", "eV": {"r²SCAN+rVV10": 0.41, "HSE06-D3(BJ)": 0.59, "rev-vdW-DF2": 0.32, "RPBE": 0.82, "ωB97M-V on a cluster": 0.87}, "agreement": "The slab's 3 methods with dispersion span 0.27 eV, or 66% of r²SCAN+rVV10's value.", "zero_point_term_to_add_eV": {"r²SCAN+rVV10": -0.01}}, {"quantity": "saddle's energy from the gas", "definition": "The energy of the saddle less that of the reactants apart. It's negative where the saddle lies below the gas's level.", "eV": {"r²SCAN+rVV10": 0.19, "HSE06-D3(BJ)": 0.35, "rev-vdW-DF2": 0.13, "RPBE": 0.99, "ωB97M-V on a cluster": 0.65}, "agreement": "The slab's 3 methods with dispersion agree on the sign, and span 0.22 eV, or 116% of r²SCAN+rVV10's value. RPBE, without dispersion, has the same sign as r²SCAN+rVV10.", "zero_point_term_to_add_eV": {"r²SCAN+rVV10": 0.01}}, {"quantity": "reverse barrier", "definition": "The energy of the saddle less that of the path's end.", "eV": {"r²SCAN+rVV10": 2.44, "HSE06-D3(BJ)": 2.45, "rev-vdW-DF2": 2.14, "RPBE": 2.12, "ωB97M-V on a cluster": 2.83}, "agreement": "The slab's 3 methods with dispersion span 0.31 eV, or 13% of r²SCAN+rVV10's value.", "zero_point_term_to_add_eV": {"r²SCAN+rVV10": -0.03}}, {"quantity": "largest rise", "definition": "Each method's own largest rise from one state to a later one, between the reactants and the products, among the states that it calculated. In r²SCAN+rVV10 it's from the path's start to the saddle.", "eV": {"r²SCAN+rVV10": 0.41, "HSE06-D3(BJ)": 0.59, "rev-vdW-DF2": 0.32, "RPBE": 0.99, "ωB97M-V on a cluster": 0.87}, "agreement": "The slab's 3 methods with dispersion span 0.27 eV, or 66% of r²SCAN+rVV10's value.", "zero_point_term_to_add_eV": {"r²SCAN+rVV10": -0.01}}, {"quantity": "adsorption energy", "definition": "The energy of the path's start less that of the reactants apart. It's negative where the gas binds, before it reacts. Only places near the reacting sites were searched.", "eV": {"r²SCAN+rVV10": -0.22, "HSE06-D3(BJ)": -0.23, "rev-vdW-DF2": -0.19, "RPBE": 0.17, "ωB97M-V on a cluster": -0.23}, "agreement": "The slab's 3 methods with dispersion agree on the sign, and span 0.04 eV, or 18% of r²SCAN+rVV10's value. RPBE, without dispersion, has the opposite sign to r²SCAN+rVV10.", "zero_point_term_to_add_eV": {"r²SCAN+rVV10": 0.01}}, {"quantity": "reaction energy", "definition": "The energy of the path's end less that of the reactants apart. It's negative where the step releases energy. The product is the minimum in which this path ends, and may not be the lowest.", "eV": {"r²SCAN+rVV10": -2.25, "HSE06-D3(BJ)": -2.1, "rev-vdW-DF2": -2.01, "RPBE": -1.13, "ωB97M-V on a cluster": -2.18}, "agreement": "The slab's 3 methods with dispersion agree on the sign, and span 0.24 eV, or 11% of r²SCAN+rVV10's value. RPBE, without dispersion, has the same sign as r²SCAN+rVV10.", "zero_point_term_to_add_eV": {"r²SCAN+rVV10": 0.04}}], "rate_constants": {"about": "log₁₀ of rates in s⁻¹ over one saddle at one site, by harmonic transition-state theory. Each takes its method's energies, and r²SCAN+rVV10's quantum vibrations of the atoms that the zero-point terms cover, with those under 50 cm⁻¹ raised to that. The spread is that of the methods with dispersion. It isn't the whole error, since tunnelling, other paths, anharmonic motion and the other atoms' entropy are left out. None is given where a barrier is too low for the theory, or from a molecule that the method binds by under 3kT. They haven't been checked against measurements, and aren't rates of growth or etching.", "tables": [{"of": "From the gas over the saddle. It's for a free site and an ideal gas at 1 Torr, and holds while adsorbed molecules mostly desorb again. None is given where they would mostly fill the site.", "rates": [{"celsius": 25, "log10_per_second": {"r²SCAN+rVV10": -1.7, "HSE06-D3(BJ)": -4.4, "rev-vdW-DF2": -0.7, "RPBE": -15.3, "ωB97M-V on a cluster": -9.4}, "spread_in_decades": 8.7}, {"celsius": 250, "log10_per_second": {"r²SCAN+rVV10": 0.0, "HSE06-D3(BJ)": -1.6, "rev-vdW-DF2": 0.5, "RPBE": -7.7, "ωB97M-V on a cluster": -4.4}, "spread_in_decades": 4.9}, {"celsius": 600, "log10_per_second": {"r²SCAN+rVV10": 1.0, "HSE06-D3(BJ)": 0.1, "rev-vdW-DF2": 1.4, "RPBE": -3.6, "ωB97M-V on a cluster": -1.6}, "spread_in_decades": 3.0}]}, {"of": "From the path's start over the saddle. The molecule can desorb instead, so this doesn't rank gases by how readily they react.", "rates": [{"celsius": 25, "log10_per_second": {"r²SCAN+rVV10": 4.6, "HSE06-D3(BJ)": 1.6, "rev-vdW-DF2": 6.1, "RPBE": null, "ωB97M-V on a cluster": -3.2}, "spread_in_decades": 9.3}, {"celsius": 250, "log10_per_second": {"r²SCAN+rVV10": 7.5, "HSE06-D3(BJ)": 5.8, "rev-vdW-DF2": 8.4, "RPBE": null, "ωB97M-V on a cluster": 3.1}, "spread_in_decades": 5.3}]}, {"of": "Backwards from the path's end over the saddle.", "rates": [{"celsius": 25, "log10_per_second": {"r²SCAN+rVV10": -27.8, "HSE06-D3(BJ)": -27.9, "rev-vdW-DF2": -22.7, "RPBE": -22.4, "ωB97M-V on a cluster": -34.3}, "spread_in_decades": 11.6}, {"celsius": 250, "log10_per_second": {"r²SCAN+rVV10": -10.1, "HSE06-D3(BJ)": -10.2, "rev-vdW-DF2": -7.2, "RPBE": -7.0, "ωB97M-V on a cluster": -13.8}, "spread_in_decades": 6.6}, {"celsius": 600, "log10_per_second": {"r²SCAN+rVV10": -0.7, "HSE06-D3(BJ)": -0.7, "rev-vdW-DF2": 1.0, "RPBE": 1.1, "ωB97M-V on a cluster": -2.9}, "spread_in_decades": 3.9}]}]}, "notes": ["Where two minima follow each other on the path, the saddle between them wasn't located. They can differ in conformation or in bonding."], "states": {"about": "All of these are r²SCAN+rVV10's, unless a key names another method. An atom's number is its place in the cell, and a bonded neighbour is any atom within about 1.3 times the sum of the covalent radii, which at a saddle can be a mere contact. Energies count from the surface before the step, with any arriving gas far away. An imaginary wavenumber is from DFT's curvature along a direction that the optimiser's model gave, so its size is a lower limit. Bader's charges are left out where their basins were doubtful, and on a slab with covalent bonds between like atoms, where their signs can mislead. Löwdin's are on another scale, and are too positive by the electrons that their orbitals miss, as their mean shows. A slab's gap and edges are those of the whole thin slab at its k-points, surface states and underside included, so they aren't the material's own. Those points omit Γ, so they can overstate even the slab's gap, and serve only to compare states. Where a molecule has no bound empty level, its LUMO is a state of its box. The dipole is the whole cell's, and is positive where its positive end is on top.", "in_order": [{"state": "the surface before the step", "is": "a minimum", "bonded_neighbours_Å": {"Ge41": "Ge36 2.44, Ge56 2.46, Ge49 2.51, Ge33 2.52"}, "loewdin_charges_e": {"Ge41": 0.01, "mean of all atoms": 0.03}, "gap_eV": {"r²SCAN+rVV10": 1.29, "HSE06-D3(BJ)": 1.71}, "band_edges_from_the_vacuum_eV": {"r²SCAN+rVV10": {"highest_filled": -6.42, "lowest_empty": -5.13}, "HSE06-D3(BJ)": {"highest_filled": -6.68, "lowest_empty": -4.97}}, "dipole_e_Å": -1.14}, {"state": "the arriving gas", "is": "a molecule of Cl₂", "lengths_Å": {"Cl83–Cl84": 1.99}, "bonded_neighbours_Å": {"Cl83": "Cl84 1.99", "Cl84": "Cl83 1.99"}, "loewdin_charges_e": {"Cl83": 0.05, "Cl84": 0.05, "mean of all atoms": 0.05}, "homo_lumo_gap_eV": {"r²SCAN+rVV10": 3.47, "HSE06-D3(BJ)": 4.75}}, {"state": "the path's start", "is": "a minimum", "energy_eV": -0.22, "lengths_Å": {"Cl83–Cl84": 1.99, "Ge41–Cl83": 5.86}, "bonded_neighbours_Å": {"Ge41": "Ge36 2.45, Ge56 2.46, Ge49 2.51, Ge33 2.53", "Cl83": "Cl84 1.99", "Cl84": "Cl83 1.99"}, "loewdin_charges_e": {"Ge41": 0.01, "Cl83": 0.05, "Cl84": 0.05, "mean of all atoms": 0.03}, "gap_eV": {"r²SCAN+rVV10": 1.29, "HSE06-D3(BJ)": 1.71}, "dipole_e_Å": -1.15}, {"state": "intermediate 1", "is": "a minimum", "energy_eV": -0.19, "lengths_Å": {"Cl83–Cl84": 2.0, "Ge41–Cl83": 5.25}}, {"state": "the saddle", "is": "a saddle", "energy_eV": 0.19, "lengths_Å": {"Cl83–Cl84": 2.1, "Ge41–Cl83": 2.96}, "imaginary_wavenumber_per_cm": 37, "bonded_neighbours_Å": {"Ge41": "Ge56 2.49, Ge33 2.52, Ge36 2.55, Ge49 2.77", "Cl83": "Cl84 2.10, Ge49 2.61", "Cl84": "Cl83 2.10"}, "loewdin_charges_e": {"Ge41": 0.04, "Cl83": 0.09, "Cl84": -0.04, "mean of all atoms": 0.03}, "gap_eV": {"r²SCAN+rVV10": 0.95, "HSE06-D3(BJ)": 1.38}, "dipole_e_Å": -1.16, "other_bonds_since_the_reactants": "Ge49–Cl83 formed"}, {"state": "the path's end", "is": "a minimum", "energy_eV": -2.25, "lengths_Å": {"Cl83–Cl84": 3.2, "Ge41–Cl83": 2.23}, "bonded_neighbours_Å": {"Ge41": "Cl83 2.23, Ge33 2.42, Ge56 2.43, Ge36 2.48", "Cl83": "Ge41 2.23", "Cl84": "Ge49 2.16"}, "loewdin_charges_e": {"Ge41": 0.25, "Cl83": -0.2, "Cl84": -0.19, "mean of all atoms": 0.03}, "gap_eV": {"r²SCAN+rVV10": 1.33, "HSE06-D3(BJ)": 1.73}, "dipole_e_Å": -1.26, "other_bonds_since_the_reactants": "Ge49–Cl84 formed, and Ge41–Ge49 parted"}]}, "structures": {"about": "Positions in Å of the reacting groups and the atoms that hold them, with the vacuum along +z. The minima and saddles are r²SCAN+rVV10's. The slab is periodic in its plane, so two bonded atoms may be printed a cell apart.", "the path's start": "Ge33 2.88 5.62 12.77; Ge36 5.72 2.80 12.51; Ge41 4.45 4.14 14.11; Ge49 5.93 5.75 15.33; Ge56 3.42 2.27 15.32; Cl83 3.27 5.55 19.68; Cl84 5.08 4.76 19.41", "the saddle": "Ge33 2.85 5.62 12.76; Ge36 5.70 2.91 12.64; Ge41 4.33 4.27 14.30; Ge49 5.96 6.08 15.62; Ge56 3.37 2.20 15.31; Cl83 3.99 5.21 17.09; Cl84 3.30 5.44 19.05", "the path's end": "Ge33 2.70 5.63 12.46; Ge36 5.74 2.92 12.52; Ge41 4.03 4.15 13.84; Ge49 6.53 6.53 16.78; Ge56 3.30 2.29 15.23; Cl83 4.19 5.85 15.28; Cl84 5.21 5.77 18.31"}, "notes_on_the_results": {"doubts": ["The layer is crowded, with a Cl of the reacting atom 2.97 Å from another atom's, and the energies include that strain or its relief.", "By the path's end, Ge41–Ge49 parted too. The search didn't ask for that, and the energies include it."]}, "run_times": ["search for the lowest product with the learned potential PET-MAD and D3(BJ), 2 runs (82 to 84 atoms): 153 to 235 s each on 16 vCPUs (AMD EPYC).", "r²SCAN+rVV10 relaxation, with the learned potential PET-MAD choosing the steps, 12 runs (80 to 84 atoms): 46 to 157 s each on 16 vCPUs (AMD EPYC, Intel Xeon).", "r²SCAN+rVV10 single point, with a search for lower electronic states, 19 runs (80 to 84 atoms): 87 to 292 s each on 16 vCPUs (AMD EPYC, Intel Xeon).", "r²SCAN+rVV10 relaxation of a molecule in the DFT code, with the learned potential PET-MAD choosing the steps (2 atoms): 10 s on 8 vCPUs (AMD EPYC).", "r²SCAN+rVV10 single point of a molecule in the DFT code, with a search for lower electronic states (2 atoms): 13 s on 8 vCPUs (AMD EPYC).", "relaxations with the learned potential PET-MAD and D3(BJ) (82 atoms): 156 s on 8 vCPUs (AMD EPYC).", "search for the step's paths with the learned potential PET-MAD and D3(BJ), 2 runs (84 atoms): 1,110 to 5,860 s each on 16 vCPUs (AMD EPYC, Intel Xeon).", "starts for a second search with the learned potential PET-MAD and D3(BJ), 2 runs (84 atoms): 173 to 277 s each on 8 vCPUs (AMD EPYC, Intel Xeon).", "searches for saddles and their ends with a learned potential, and not DFT, 2 runs (84 atoms): 46 to 62 s each on one shared H100.", "r²SCAN+rVV10 search for saddles and their ends in the DFT code, with the learned potential PET-MAD choosing the steps, 2 runs (84 atoms): 1,399 to 3,209 s each on 16 vCPUs (AMD EPYC).", "rev-vdW-DF2 single point of a molecule in the DFT code, with a search for lower electronic states (2 atoms): 9 s on 8 vCPUs (AMD EPYC).", "RPBE single point of a molecule in the DFT code, with a search for lower electronic states (2 atoms): 5 s on 8 vCPUs (AMD EPYC).", "HSE06-D3(BJ) single point of a molecule in the DFT code, with a search for lower electronic states (2 atoms): 9 s on 8 vCPUs (AMD EPYC).", "ωB97M-V single point of a molecule in the DFT code, with a search for lower electronic states (2 atoms): 19 s on 8 vCPUs (AMD EPYC).", "rev-vdW-DF2 single point, with a search for lower electronic states, 3 runs (82 to 84 atoms): 107 to 255 s each on 16 vCPUs (AMD EPYC).", "RPBE single point, with a search for lower electronic states, 3 runs (82 to 84 atoms): 56 to 108 s each on 16 vCPUs (AMD EPYC).", "HSE06-D3(BJ) single point, with a search for lower electronic states, 3 runs (82 to 84 atoms): 22 to 23 s each on one H200.", "ωB97M-V single point, with a search for lower electronic states, 3 runs (82 to 84 atoms): 54 to 56 s each on one H200.", "r²SCAN+rVV10 force constants by finite differences in the DFT code, 10 runs (82 to 84 atoms): 654 to 1,881 s each on 16 vCPUs (AMD EPYC, AMD EPYC 9755, Intel Xeon, Intel Xeon 6975P-C, Intel Xeon Platinum 8488C).", "r²SCAN+rVV10 force constants by finite differences in the DFT code (2 atoms): 23 s on 8 vCPUs (AMD EPYC).", "rev-vdW-DF2 single points on 3 structures in the DFT code, with a search for lower electronic states, 2 runs (84 atoms): 317 to 759 s each on 16 vCPUs (AMD EPYC, Intel Xeon).", "RPBE single points on 3 structures in the DFT code, with a search for lower electronic states, 2 runs (84 atoms): 248 to 787 s each on 16 vCPUs (AMD EPYC, Intel Xeon).", "HSE06-D3(BJ) single points on 3 structures in the DFT code, with a search for lower electronic states (84 atoms): 61 s on one H200.", "single points of a molecule or a capped cluster in HSE06-D3(BJ), ωB97M-V, r²SCAN+rVV10, in a triple-zeta basis, in the DFT code, 8 runs (2 to 22 atoms): 3 to 115 s each on 8 vCPUs (AMD EPYC, Intel Xeon).", "search for open lines to the bond with the learned potential PET-MAD and D3(BJ) (84 atoms): 515 s on 16 vCPUs (AMD EPYC).", "r²SCAN+rVV10 search for a direct attack in the DFT code, with the learned potential PET-MAD choosing the steps, 2 runs (84 atoms): 1,085 to 2,053 s each on 16 vCPUs (Intel Xeon).", "first guesses at the step's saddles with the learned potential PET-MAD and D3(BJ) (84 atoms): 160 s on 16 vCPUs (Intel Xeon).", "relaxations with a learned potential, and not DFT (84 atoms): 46 s on one shared H100.", "search for an intact product with the learned potential PET-MAD and D3(BJ) (84 atoms): 253 s on 16 vCPUs (Intel Xeon).", "HSE06-D3(BJ) single points on 3 structures in the DFT code, with a search for lower electronic states (84 atoms): 1,993 s on 16 vCPUs (AMD EPYC)."]}